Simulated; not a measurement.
{"formula": "CdGe3Br8", "space_group": "R-3m", "property": "refractive index and optical absorption", "method": {"name": "r²SCAN+rVV10 by independent particles, moved to HSE06's gap, without excitons, local fields, phonons or spin–orbit coupling", "program": "dft", "known_error": "In our tests on 54 crystals with direct gaps over 1.2 eV, it missed the refractive index measured below the gap by 3% on average, while Abbe numbers were about a quarter too high, and absorption near the edge was often only half the measured."}, "notes": ["Local fields would lower the index and the absorption most for light polarised perpendicular to its layers. In our tests on four layered semiconductors, that index less the one within the layers was 0.2 to 0.6 too high, so a large birefringence may be half the real one, and a small one many times too small or of the wrong sign.", "The onsets share the error of HSE06's gap. In our tests on 31 oxides and halides of Zn, Cd, Ga, In, Ge, Sn or Sb, HSE06's gap was nearly always narrower than the measured one, by 0.55 eV on average.", "Coordinates of k are in the reciprocal axes of the conventional cell.", "The remaining notes are on the crystal's structure and ground state.", "The gap of a halide in r²SCAN+rVV10 is typically 25 to 35% too narrow, by our tests."], "structure": {"cell": {"a": 7.986, "c": 19.016}, "sites": [["Cd", "3a", 0, 0, 0], ["Ge", "9e", 0.5, 0, 0], ["Br", "6c", 0, 0, 0.2486], ["Br", "18h", 0.1651, 0.8349, 0.0839]], "relaxed_in": "r²SCAN+rVV10", "starting_structure": "a calculated one from the Alexandria database"}, "values": {"refractive_index_at_long_wavelengths": 2.32, "electronic_permittivity": 5.37, "refractive_index_at_589_nm": 2.45, "refractive_index_at_589_nm_by_polarisation": {"across c": 2.48, "along c": 2.39}, "birefringence_at_long_wavelengths": 0.078, "birefringence_at_589_nm": 0.094, "abbe_number": 13, "onset_of_direct_absorption_at_1_per_μm_eV": 3.41, "onset_above_band_gap_eV": 0.19, "onset_of_direct_absorption_at_10_per_μm_eV": 3.77, "direct_absorption_at_589_nm_per_μm": 0, "efficiency_of_an_ideal_solar_cell_0.5_μm_thick_by_direct_absorption_percent": 1.6}, "ground_state": {"method": "r²SCAN+rVV10", "program": "dft", "energy_above_hull_meV_per_atom": 16, "magnetic_order": "none"}, "notes_on_the_results": {"notes": ["Every transition is moved up by 0.53 eV, which makes the least direct gap 3.30 eV, as in HSE06. The band gap in HSE06 is 3.22 eV, and without phonons nothing is absorbed between the two.", "The transition across r²SCAN+rVV10's least direct gap, at the zone-boundary point k = (0, 0, 1.5), is weak: its Kane energy 2|p|²/m is 0.95 eV, as a mean over polarisations (0.00 across c and 2.9 along c). The first transition at that point whose mean Kane energy is 1 eV or more lies 1.19 eV higher.", "Some polarisation reaches 1 per μm at 3.31 eV, and at 3.69 eV all of them do, a spread of 0.38 eV. By axis, it is first reached at 3.69 eV across c and 3.31 eV along c.", "Up to 10 eV, the mean ε₂, smoothed by 0.1 eV, has peaks of 10 at 4.8 eV, 11 at 6.1 eV and 2.9 at 8.7 eV.", "The remaining notes are on the crystal's structure and ground state.", "The crystal's relaxation began in space group C2/m with 12 atoms in the primitive cell, and ended within 0.03 Å of the higher symmetry of space group R-3m."]}, "run_times": {"this_property": ["HSE06 single point with band energies, 2 runs (12 atoms, 3×3×3 k-mesh): 17 s (bands at 1 k-point) and 39 s (bands at 7 k-points) on 16 vCPUs (Intel Xeon).", "r²SCAN+rVV10 single point with independent-particle optics (12 atoms, 48 k-points, 121 bands, k·p interpolation between the k-points): 77 s on 4 vCPUs (Intel Xeon).", "r²SCAN+rVV10 single point with independent-particle optics (12 atoms, 48 k-points, 1 k-point for the optics, 27 empty bands): 36 s on 4 vCPUs (Intel Xeon).", "Together these used 22 vCPU-minutes."]}}